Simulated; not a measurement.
{"formula": "Zn2ScSbO6", "space_group": "R3", "property": "surface energy and band edges", "of": {"face": "(1 0 -1 4)", "terminations": ["half a plane of O, with 2 O at 0.72 Å beneath it as cut", "half a plane of O, with O at 0.09 Å and 2 O at 0.97 Å beneath it as cut"]}, "method": {"name": "r²SCAN on a slab", "program": "dft"}, "notes": ["The cut leaves half of one plane on each side, and a face that ends in a whole plane can have very different values.", "The slab's two sides differ, so its energy and stress are their means, and any pair of numbers is in the order of the terminations.", "The slab is bare and stoichiometric. A learned potential (PET-OMat) chose its cut.", "The values leave out spin–orbit coupling.", "The remaining notes are on the crystal's structure and ground state.", "The gap in r²SCAN is typically 20 to 30% too narrow, by our tests."], "caution": "Some of these results are doubtful; see the notes after them.", "structure": {"cell": {"a": 5.23, "c": 14.038}, "sites": [["Zn", "3a", 0, 0, 0], ["Zn", "3a", 0, 0, 0.4947], ["Sc", "3a", 0, 0, 0.2173], ["Sb", "3a", 0, 0, 0.7124], ["O", "9b", 0.0327, 0.3396, 0.7845], ["O", "9b", 0.0414, 0.6777, 0.2891]], "relaxed_in": "r²SCAN", "starting_structure": "a calculated one, made by putting other elements into a structure from the Materials Project or the Crystallography Open Database and relaxing it with the learned potential PET-OMat", "slab": {"atoms": 120, "thickness_A": 16.6, "surface_cell": {"a": 7.64, "b": 10.46, "gamma": 90.0}}}, "values": {"mean_surface_energy_J_per_m2": null, "ionisation_energy_eV": null, "electron_affinity_eV": null}, "ground_state": {"method": "r²SCAN", "program": "dft", "energy_above_hull_meV_per_atom": 8, "magnetic_order": "none"}, "notes_on_the_results": {"notes": ["As cut, the slab has an electric field inside, from a polar cut or from charge that passes between its sides, and it wasn't relaxed. Another termination of this face needn't have one. Such a field tilts a slab's levels, and makes its energy depend on its thickness. So its figures are unreliable, and none is given as a value.", "The cut breaks 10.0 Zn–O (1.99 to 2.37 Å), 6.3 Sc–O (2.07 to 2.16 Å) and 3.8 Sb–O (1.98 to 2.00 Å) bonds per nm², for the two new faces together."], "on_the_method": {"known_error": "None applies, since it gives no value."}}, "run_times": {"this_property": ["The learned potential PET-OMat, first guess at the structure, which DFT may not use (10 atoms): 8 s on 4 vCPUs (AMD EPYC).", "The learned potential PET-OMat, screening and relaxations of candidate slabs, 6 runs (at most 128 atoms): from 63 s (1 face) to 7.4 min (14 faces) on 16 vCPUs, summing to 16 min.", "r²SCAN single point, 19 runs: from 7 s (10 atoms, 342 k-points) to 11 min (120 atoms, 48 k-points, cell with vacuum) on 16 vCPUs, summing to 36 min.", "r²SCAN single point, 4 runs: from 12 s (10 atoms, 96 k-points) to 34 s (40 atoms, 6 k-points, cell with vacuum) on 4 vCPUs (Intel Xeon), summing to 71 s.", "r²SCAN single point, 6 runs: from 8 s (10 atoms, 120 k-points) to 2.6 min (60 atoms, 8 k-points, cell with vacuum) on 4 vCPUs, summing to 6.4 min.", "r²SCAN relaxation in a fixed cell (40 atoms, 9 k-points, cell with vacuum, 6 steps): 1.7 min on 4 vCPUs (Intel Xeon Platinum 8488C).", "r²SCAN relaxation in a fixed cell (60 atoms, 8 k-points, cell with vacuum, 7 steps): 52 s on 16 vCPUs (AMD EPYC).", "r²SCAN relaxation in a fixed cell, 2 runs (cell with vacuum): 50 s (60 atoms, 9 k-points, 7 steps) and 98 s (90 atoms, 8 k-points, 8 steps) on 16 vCPUs (Intel Xeon).", "r²SCAN single point with band energies, 2 runs (cell with vacuum): 74 s (60 atoms, 12 k-points, bands at 29 k-points) and 2.4 min (90 atoms, 18 k-points, bands at 22 k-points) on 16 vCPUs (Intel Xeon).", "r²SCAN single point with band energies (10 atoms, 4×4×4 k-mesh, bands at 1 k-point): 4 s on 4 vCPUs (Intel Xeon).", "HSE06 single point with band energies (10 atoms, 4×4×4 k-mesh, bands at 1 k-point): 12 s on 16 vCPUs (AMD EPYC).", "HSE06 single point, 2 runs (cell with vacuum): 33 s (40 atoms, 6 k-points) and 2.9 min (60 atoms, 8 k-points) on 16 vCPUs.", "Together these used 17 vCPU-hours.", "These runs were for 6 cuts of its faces together."]}}